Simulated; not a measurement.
{"material": "amorphous Ta₆₃Ga₃₇ oxide", "nominal_atomic_percent": {"Ga": 11.82, "O": 68.05, "Ta": 20.13}, "how_its_cells_were_made": "The learned potential PET-MAD-S 1.6 cooled 6 melts of about 100 atoms (starting temperature 3900 to 4400 K) at 85 to 97 K/ps, with its pressure corrected to DFT's, to 45% of their starting temperature, and then to 300 K in a few ps. VASP, in r²SCAN+rVV10 without spin, then relaxed each glass's atoms and volume at 0 K. Springs kept the hot anions from pairing. So fast a quench leaves more disorder than a real glass has, and the composition may really crystallise or unmix.", "cell": "Number 2 of 6. One cell's values scatter about the glass's.", "atoms_in_the_cell": {"Ga": 12, "O": 68, "Ta": 20}, "structure": {"method": "A learned potential's quench, last relaxed in r²SCAN+rVV10 by our DFT code.", "cubic_cell_side_angstrom": 11.139, "positions_angstrom": {"Ga": [[6.18, 10.1, 9.65], [9.0, 3.66, 9.13], [0.16, 7.55, 1.46], [5.33, 9.48, 6.78], [8.25, 0.81, 10.05], [0.7, 10.43, 6.65], [4.44, 2.76, 5.56], [4.57, 1.44, 8.23], [3.33, 0.13, 5.14], [0.12, 1.22, 0.61], [2.83, 1.3, 11.06], [2.14, 2.46, 3.18]], "O": [[5.39, 6.35, 8.51], [4.07, 8.55, 7.75], [1.29, 10.43, 1.23], [5.08, 8.16, 5.2], [6.21, 6.52, 3.6], [7.89, 4.1, 7.75], [7.34, 2.22, 1.56], [7.15, 9.57, 4.15], [10.84, 3.16, 9.0], [6.38, 2.12, 5.35], [6.21, 5.5, 6.25], [9.07, 6.97, 3.98], [7.78, 0.2, 6.36], [0.28, 8.3, 10.85], [4.49, 9.05, 2.28], [4.48, 4.25, 4.52], [10.44, 0.75, 2.23], [10.85, 9.01, 2.78], [4.47, 3.77, 7.25], [2.07, 3.92, 10.34], [3.7, 1.39, 6.62], [7.94, 10.38, 9.13], [8.48, 0.84, 3.81], [3.49, 1.77, 4.18], [6.96, 8.85, 7.26], [6.3, 2.2, 8.06], [9.49, 3.44, 2.82], [9.31, 4.77, 10.64], [1.03, 1.01, 7.3], [9.53, 7.03, 1.27], [9.27, 2.6, 5.62], [10.03, 0.55, 10.44], [5.77, 0.54, 2.96], [4.66, 2.78, 1.05], [5.13, 10.72, 5.4], [2.22, 7.14, 8.6], [9.0, 1.69, 8.28], [5.15, 10.81, 8.33], [2.09, 7.81, 1.7], [3.32, 4.83, 1.46], [7.63, 5.0, 1.6], [0.76, 5.65, 0.92], [7.11, 8.18, 1.94], [3.18, 8.91, 10.59], [9.6, 8.09, 8.59], [3.37, 6.43, 6.21], [4.0, 0.12, 0.76], [0.98, 9.06, 7.92], [0.07, 10.05, 4.9], [2.46, 10.58, 3.5], [9.43, 8.65, 5.92], [1.84, 1.91, 1.42], [0.47, 6.7, 3.31], [3.5, 6.58, 3.6], [1.63, 4.17, 3.5], [10.61, 3.03, 0.58], [0.82, 7.51, 5.78], [5.71, 8.46, 10.18], [5.55, 4.23, 9.9], [3.82, 6.06, 10.55], [1.23, 1.03, 10.13], [2.49, 9.83, 6.08], [0.08, 5.85, 9.29], [6.58, 0.32, 10.94], [8.1, 2.63, 10.43], [0.64, 1.49, 4.12], [3.88, 2.15, 9.81], [10.18, 10.75, 7.69]], "Ta": [[2.43, 7.94, 6.84], [0.25, 7.73, 9.16], [2.15, 5.77, 2.66], [0.64, 10.72, 3.11], [0.3, 4.53, 10.65], [8.13, 6.7, 2.37], [5.7, 1.27, 1.25], [7.74, 2.08, 6.82], [4.86, 5.97, 5.05], [10.64, 8.01, 4.52], [8.73, 9.39, 7.51], [2.95, 9.42, 1.19], [4.24, 7.53, 9.48], [5.81, 8.41, 3.44], [8.64, 3.54, 0.99], [6.81, 0.25, 4.55], [3.91, 4.16, 10.89], [9.89, 2.05, 3.93], [5.93, 4.61, 8.01], [11.0, 1.24, 8.72]]}}, "density": {"method": "The volume that VASP's r²SCAN+rVV10 gave after the learned potential's quench.", "known_error": "It was 4% from the measured density (root mean square) in 45 oxide glasses and dense films.", "g_per_cm3": 6.66}, "thermal_conductivity": {"method": "Calculated by the harmonic theory of Allen and Feldman, in r²SCAN+rVV10 without spin, by our plane-wave PAW DFT code. That relaxed the cell's atoms again at its volume, to 0.003 eV/Å, and found its force constants by perturbation theory, at 500 eV and Γ. They were interpolated to 4×4×4 wavevectors, with the long-ranged forces of the Born charges. A mode's diffusivity sums its couplings to the others by the heat flux, and we gave that sum's delta function a Gaussian's standard deviation of 1.1 meV, which is four spacings of the lower half of the modes. The modes have Bose–Einstein statistics, and the structure is frozen at every temperature. Anharmonicity, the long free paths of sound waves, any electrons' heat and a film's interfaces are left out.", "known_error": "It usually reads low, and it failed its check on films. For about 55 bulk oxide glasses at room temperature, it gave a median 0.8 of the measured value, and 0.65 to 1.1 for eight in ten. About a quarter of those were measured as diffusivities, which we multiplied by our own heat capacities. For 19 oxide and nitride films the median was 0.8 too, but that range was 0.5 to 1.6, and it predicted the changes between one laboratory's films no better than assuming none. In–Zn and In–Ga–Zn oxides read 0.45 to 0.75, and no oxide of Hf or Zr could be checked. Other temperatures are nearly unchecked, and the cold values can be much lower still, as Si₃N₄'s was at 100 K.", "at_300_k_w_per_m_k": 0.647, "along_x_y_and_z_at_300_k_w_per_m_k": [0.645, 0.6, 0.697], "by_temperature_w_per_m_k": {"100 K": 0.338, "150 K": 0.455, "200 K": 0.539, "250 K": 0.601, "300 K": 0.647, "400 K": 0.707, "500 K": 0.742, "600 K": 0.764}}, "dielectric_response": {"method": "Perturbation theory in r²SCAN+rVV10 by our DFT code, on a shifted 2×2×2 mesh, with the ions' part from the harmonic modes at Γ. One soft mode can dominate that part in a cell.", "known_error": "These weren't themselves checked against measurements. In 356 oxide cells both constants were a median 2% above those of a method in VASP, whose static constant erred by about 25% against measured oxides. That one was 1.6 to 1.8 times too high for five of nine films with much La or Zr, and only 0.4 to 0.6 of the four highest measured constants, those of Nb₂O₅, SrTa₂O₆, LaLuO₃ and a bismuth borate.", "electronic_dielectric_constant": 3.93, "static_dielectric_constant": 16.9, "mean_born_charges_e": {"Ga": 3.24, "O": -2.33, "Ta": 5.98}}, "run_times": ["r²SCAN+rVV10 relaxation, perturbation theory with a field and Allen–Feldman sums in our DFT code (100 atoms): 582 s on 16 vCPUs (AMD EPYC)."]}